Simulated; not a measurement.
{"material": "amorphous SiO₂/largely crystalline HfO₂ with an oxide layer of 50% Lu and 50% Mo", "family": "dipole layers between amorphous silica and largely crystalline hafnia", "design": {"dopant": "Lu", "codopant": "Mo", "share": 50}, "added_cations_1e14_per_cm2": {"Lu": 3.63, "Mo": 3.63}, "method": "Learned potentials made this structure. NEP89 quenched the two films, and PET-MAD relaxed them, and then, with every mass set to 25 u, melted the middle of the stack at 5000 K, held it at 3200 K for 4.5 ps, cooled it to 1400 K in 9 ps and then to 100 K, and relaxed it. r²SCAN at 500 eV (PAW, Γ point, dipole correction) then relaxed it for up to 12 steps, towards 0.12 eV/Å. Atoms tagged 0 stayed where the potentials put them, and those tagged 2 moved as one body. The undoped stacks' and crystalline oxides' values were calculated beforehand in the DFT code, with the same PAW files. A threshold shift is the vacuum step of a blank, which is the same stack with a layer of HfO₂, less this stack's.", "check_against_measurements": "This method missed its check: for six elements, differences between mean shifts were 0.32 V off, where 0.25 was allowed and predicting no change gives 0.44. That supports a large change's direction, and not its size. The other quantities are unchecked. No measured shift was compared for Lu. No measured shift was compared for Mo.", "limits": "There is no silicon channel, gate metal or fixed charge, and the layer was put at the interface by hand. The potentials have no explicit long-range electrostatics. PET-MAD's energies favour large dipoles more than r²SCAN's do, so it probably exaggerates differences between layers. The slab's free faces can set its gap. The melt's height is fixed by an assumed volume for each oxide, which the added thickness mostly repeats.", "note": "This is one small glass. Its step scatters from glass to glass by 0.6 to 1.2 V, depending on the layer, so only the mean of many is a prediction. A state's shares are as the DFT code divides it among the atoms, and another division would give other shares.", "zero_of_the_shifts": "The blank only adds HfO₂ to HfO₂, which should shift nothing, yet its vacuum step lies 0.26 ± 0.05 V from that of the stack with no layer, for an unknown cause. So the zero of these shifts is unsure by about that much, and those from the blank were mostly more negative than the measured ones. This layer's mean shift is negative from the blank and positive from the stack with no layer, so the calculation doesn't show which way it moves a threshold.", "threshold_shift_of_all_cells_V": {"mean": -0.122, "standard_error": 0.081, "cells": 127, "mean_from_the_stack_with_no_layer": 0.147}, "r2SCAN": {"vacuum_step_hafnia_less_silica_eV": -1.178, "slab_gap_eV": 2.704, "highest_filled_state_shares": {"O": 0.91, "Si": 0.01, "Hf": 0.04, "Mo": 0.01, "Lu": 0.03}, "lowest_empty_state_shares": {"O": 0.39, "Si": 0.01, "Hf": 0.01, "Mo": 0.57, "Lu": 0.02}, "threshold_shift_V": -0.75, "largest_force_left_eV_per_angstrom": 1.36, "dopants": {"Lu": {"effective_coordination_number": 5.7, "oxygen_bond_angstrom": 2.21, "share_of_its_oxygens_on_Si": 0.25, "share_of_its_oxygens_on_Hf": 0.45}, "Mo": {"effective_coordination_number": 4.12, "oxygen_bond_angstrom": 1.795, "share_of_its_oxygens_on_Si": 0.12, "share_of_its_oxygens_on_Hf": 0.47}}, "Si_O_Si_bridges": 45, "oxygens_on_one_Si": 6, "O_O_bonds": 0}, "structure_from_the_learned_potentials": {"cell_angstrom": [10.5, 10.5, 30.0], "elements": "O O O O Si O O Si Si Si O O Si O O O O Si Si O O O O O Si Si O Si O O O O O Si Si Si O Si Si Si Si O O O O O O Si O O O O O O O O O O Si Si Si O O Si O O Si O O O Si O O O O O Hf O O Hf O O O O Hf O O O O O O O Hf O Hf O Hf O O Hf O O Hf Hf Hf Hf O Hf Hf O O Hf O O Hf O O O O O O Hf Hf O Hf O O O O O Hf Hf Hf O O Hf O Hf O O Hf O O O O O Mo O Mo O O O O O Mo O O O O O Mo O O Lu Lu O O O Lu Lu", "tags": "10110100000110001001000101100101011111111000110110010101111011101001000121111222212212211111221112221112111221121212212121112112121222221221122211111111111111111111111111", "positions_angstrom": [[1.513, 6.972, 13.606], [8.428, 9.501, 7.476], [1.219, 2.474, 9.669], [9.415, 6.857, 13.233], [6.46, 1.243, 6.0], [7.878, 4.676, 13.292], [7.334, 5.438, 5.717], [0.918, 10.482, 6.514], [5.293, 10.36, 8.244], [8.407, 6.592, 6.175], [3.147, 2.494, 6.083], [6.602, 9.441, 11.906], [6.52, 7.977, 11.172], [2.041, 4.934, 6.053], [6.105, 4.55, 7.966], [6.341, 0.931, 7.592], [5.126, 10.393, 9.854], [0.314, 2.493, 8.327], [7.405, 8.448, 8.172], [1.843, 9.739, 10.331], [0.814, 1.424, 7.236], [8.409, 8.034, 5.345], [5.873, 8.886, 7.783], [4.736, 5.32, 10.052], [0.693, 5.272, 6.921], [6.338, 0.156, 10.896], [5.899, 1.423, 11.869], [3.574, 0.929, 6.128], [9.287, 2.164, 8.72], [5.206, 2.805, 9.851], [3.861, 0.274, 7.604], [2.494, 9.806, 13.072], [2.281, 0.068, 5.616], [0.58, 9.48, 9.298], [0.34, 7.172, 12.561], [3.11, 4.319, 12.749], [5.738, 8.19, 16.91], [1.066, 6.751, 9.701], [8.95, 1.274, 10.039], [7.946, 6.251, 13.363], [1.357, 9.956, 11.881], [7.872, 6.982, 7.667], [10.147, 10.115, 5.565], [5.003, 0.852, 5.33], [4.939, 7.701, 10.97], [0.046, 7.995, 9.537], [0.218, 3.897, 7.586], [4.646, 2.324, 11.29], [0.934, 1.038, 11.986], [9.927, 5.966, 6.15], [1.153, 6.205, 8.148], [7.082, 6.839, 12.118], [7.592, 0.254, 5.339], [0.275, 8.806, 12.205], [3.555, 4.084, 8.094], [7.525, 0.526, 9.912], [2.649, 7.003, 9.988], [3.262, 1.565, 11.082], [1.748, 2.176, 11.16], [6.264, 4.364, 6.335], [3.917, 6.475, 10.817], [10.007, 0.044, 9.834], [3.466, 5.806, 12.227], [4.898, 4.13, 9.007], [8.844, 2.114, 11.391], [6.743, 2.852, 5.885], [3.355, 4.049, 6.468], [7.274, 6.812, 14.783], [0.94, 9.397, 7.718], [4.732, 4.597, 5.779], [8.635, 9.6, 5.867], [7.344, 8.214, 9.79], [4.713, 9.48, 22.855], [3.565, 8.184, 15.104], [4.18, 2.24, 19.386], [5.871, 3.904, 17.968], [7.907, 3.928, 18.745], [7.482, 0.733, 24.614], [2.184, 9.478, 22.649], [0.942, 2.48, 24.237], [7.482, 7.736, 24.626], [4.729, 9.554, 19.208], [7.482, 4.229, 24.621], [5.038, 4.234, 24.663], [0.591, 5.531, 17.814], [5.038, 7.728, 24.666], [4.717, 2.482, 22.85], [0.011, 3.27, 16.534], [2.405, 4.571, 17.014], [6.817, 4.419, 20.418], [4.28, 4.193, 21.036], [2.016, 7.011, 17.746], [6.187, 2.481, 24.243], [9.96, 9.479, 22.858], [3.718, 4.085, 18.487], [2.858, 9.35, 17.554], [5.64, 2.554, 20.749], [5.04, 0.732, 24.666], [7.433, 5.989, 22.666], [6.185, 9.48, 24.247], [9.348, 5.351, 19.14], [4.334, 6.022, 19.042], [0.89, 8.879, 17.766], [0.937, 5.981, 24.239], [1.08, 2.236, 19.455], [0.511, 9.704, 20.935], [1.624, 0.825, 20.731], [3.599, 7.73, 23.134], [6.181, 5.981, 24.247], [4.294, 7.756, 21.022], [10.474, 10.197, 18.979], [8.846, 7.732, 23.148], [1.79, 4.086, 19.375], [7.432, 9.482, 22.662], [5.403, 5.896, 20.796], [4.716, 5.982, 22.847], [10.294, 4.234, 24.668], [0.989, 9.094, 15.681], [2.235, 7.734, 24.613], [6.064, 2.797, 14.746], [9.962, 5.984, 22.854], [3.465, 7.957, 19.026], [8.593, 0.664, 19.187], [9.27, 0.509, 21.066], [3.602, 4.232, 23.131], [6.759, 7.303, 20.366], [5.559, 0.659, 21.269], [2.188, 2.483, 22.649], [4.143, 2.745, 16.78], [2.235, 4.227, 24.606], [5.974, 9.289, 20.717], [3.604, 0.731, 23.132], [8.85, 4.232, 23.146], [10.295, 0.732, 24.666], [9.964, 2.484, 22.854], [0.94, 9.478, 24.238], [9.624, 2.583, 19.116], [8.852, 0.732, 23.143], [2.235, 0.728, 24.602], [0.661, 1.196, 15.137], [8.553, 7.313, 19.396], [2.186, 5.987, 22.653], [10.293, 7.729, 24.67], [7.437, 2.486, 22.66], [4.863, 5.751, 16.028], [6.023, 0.926, 16.926], [6.059, 2.618, 16.477], [9.521, 7.947, 20.964], [6.297, 6.68, 16.363], [1.941, 1.638, 17.802], [2.75, 4.25, 14.308], [7.331, 6.074, 17.743], [8.626, 1.851, 14.478], [0.521, 6.233, 11.174], [9.682, 1.811, 15.89], [3.295, 0.536, 15.498], [4.485, 3.465, 12.408], [7.141, 2.042, 19.448], [7.87, 3.063, 16.827], [1.892, 3.588, 11.936], [2.539, 9.547, 14.9], [9.942, 7.548, 17.954], [1.713, 8.48, 19.824], [2.344, 6.169, 15.352], [7.571, 2.736, 12.938], [7.578, 9.438, 19.391], [0.361, 5.821, 15.984], [9.073, 0.612, 17.06], [3.962, 0.65, 17.866], [2.163, 2.728, 15.854]]}, "structure_after_r2SCAN": {"cell_angstrom": [10.5, 10.5, 30.0], "elements": "O O O O Si O O Si Si Si O O Si O O O O Si Si O O O O O Si Si O Si O O O O O Si Si Si O Si Si Si Si O O O O O O Si O O O O O O O O O O Si Si Si O O Si O O Si O O O Si O O O O O Hf O O Hf O O O O Hf O O O O O O O Hf O Hf O Hf O O Hf O O Hf Hf Hf Hf O Hf Hf O O Hf O O Hf O O O O O O Hf Hf O Hf O O O O O Hf Hf Hf O O Hf O Hf O O Hf O O O O O Mo O Mo O O O O O Mo O O O O O Mo O O Lu Lu O O O Lu Lu", "tags": "10110100000110001001000101100101011111111000110110010101111011101001000121111222212212211111221112221112111221121212212121112112121222221221122211111111111111111111111111", "positions_angstrom": [[1.76, 7.113, 13.638], [8.428, 9.501, 7.476], [1.259, 2.457, 9.642], [9.624, 6.871, 13.313], [6.46, 1.243, 6.0], [8.047, 4.72, 13.389], [7.334, 5.438, 5.717], [0.918, 10.482, 6.514], [5.293, 10.36, 8.244], [8.407, 6.592, 6.175], [3.147, 2.494, 6.083], [6.678, 9.411, 11.918], [6.627, 7.945, 11.192], [2.041, 4.934, 6.053], [6.105, 4.55, 7.966], [6.341, 0.931, 7.592], [5.181, 10.374, 9.861], [0.314, 2.493, 8.327], [7.405, 8.448, 8.172], [1.931, 9.731, 10.259], [0.814, 1.424, 7.236], [8.409, 8.034, 5.345], [5.873, 8.886, 7.783], [4.769, 5.282, 10.085], [0.693, 5.272, 6.921], [6.415, 0.109, 10.888], [6.009, 1.4, 11.831], [3.574, 0.929, 6.128], [9.287, 2.164, 8.72], [5.273, 2.776, 9.772], [3.861, 0.274, 7.604], [2.783, 9.736, 12.864], [2.281, 0.068, 5.616], [0.627, 9.466, 9.297], [0.534, 7.216, 12.617], [3.258, 4.228, 12.69], [5.494, 7.704, 17.131], [1.149, 6.749, 9.719], [9.0, 1.248, 10.029], [8.13, 6.302, 13.376], [1.525, 9.949, 11.827], [7.872, 6.982, 7.667], [10.147, 10.115, 5.565], [5.003, 0.852, 5.33], [5.045, 7.634, 11.06], [0.113, 7.981, 9.571], [0.218, 3.897, 7.586], [4.768, 2.277, 11.219], [1.074, 1.017, 11.964], [9.927, 5.966, 6.15], [1.153, 6.205, 8.148], [7.333, 6.826, 12.058], [7.592, 0.254, 5.339], [0.432, 8.833, 12.224], [3.555, 4.084, 8.094], [7.594, 0.474, 9.899], [2.747, 6.986, 9.975], [3.364, 1.55, 11.02], [1.85, 2.154, 11.107], [6.264, 4.364, 6.335], [3.985, 6.453, 10.855], [10.072, 0.039, 9.829], [3.546, 5.765, 12.267], [4.898, 4.13, 9.007], [8.941, 2.085, 11.374], [6.743, 2.852, 5.885], [3.355, 4.049, 6.468], [7.374, 6.993, 14.703], [0.94, 9.397, 7.718], [4.732, 4.597, 5.779], [8.635, 9.6, 5.867], [7.374, 8.219, 9.78], [5.244, 9.0, 22.708], [3.968, 7.962, 14.842], [4.647, 1.764, 19.289], [6.32, 3.535, 17.978], [8.387, 3.405, 18.726], [8.013, 0.254, 24.467], [2.715, 8.999, 22.501], [1.473, 2.001, 24.09], [8.012, 7.256, 24.479], [5.128, 9.256, 19.168], [8.012, 3.749, 24.474], [5.569, 3.755, 24.516], [0.929, 5.175, 17.557], [5.569, 7.249, 24.518], [5.248, 2.003, 22.702], [0.37, 3.051, 16.63], [2.778, 4.263, 17.009], [7.309, 3.932, 20.368], [4.755, 3.742, 20.872], [2.48, 6.698, 17.427], [6.718, 2.001, 24.096], [10.491, 9.0, 22.71], [4.082, 3.664, 18.508], [3.266, 9.057, 17.432], [6.109, 2.075, 20.608], [5.571, 0.253, 24.518], [7.964, 5.509, 22.518], [6.716, 9.0, 24.099], [9.688, 4.953, 18.91], [4.735, 5.592, 18.925], [1.354, 8.517, 17.572], [1.467, 5.501, 24.092], [1.522, 1.768, 19.401], [1.029, 9.191, 20.774], [2.108, 0.329, 20.618], [4.13, 7.251, 22.987], [6.712, 5.502, 24.099], [4.797, 7.313, 20.858], [10.944, 9.785, 18.831], [9.377, 7.253, 23.001], [2.27, 3.572, 19.446], [7.962, 9.002, 22.514], [5.868, 5.454, 20.635], [5.246, 5.503, 22.699], [10.825, 3.755, 24.521], [1.35, 8.981, 15.556], [2.766, 7.254, 24.465], [6.348, 2.634, 14.679], [10.493, 5.504, 22.706], [3.99, 7.584, 18.758], [9.072, 0.183, 19.066], [9.748, 0.008, 20.928], [4.132, 3.752, 22.984], [7.247, 6.842, 20.254], [6.083, 0.204, 21.21], [2.719, 2.003, 22.501], [4.542, 2.455, 16.728], [2.766, 3.748, 24.458], [6.405, 8.84, 20.597], [4.134, 0.251, 22.985], [9.38, 3.753, 22.999], [10.826, 0.252, 24.519], [10.495, 2.005, 22.707], [1.471, 8.999, 24.091], [10.053, 2.138, 19.122], [9.383, 0.252, 22.996], [2.766, 0.249, 24.455], [0.985, 1.124, 14.99], [8.998, 6.941, 19.224], [2.716, 5.508, 22.506], [10.824, 7.249, 24.523], [7.968, 2.007, 22.512], [5.298, 5.278, 15.838], [6.431, 0.645, 16.735], [6.429, 2.365, 16.405], [10.009, 7.486, 20.795], [6.462, 6.501, 16.266], [2.389, 1.305, 17.71], [2.973, 4.054, 14.251], [7.666, 5.987, 17.465], [8.969, 1.824, 14.391], [0.678, 6.264, 11.235], [10.012, 1.667, 15.811], [3.622, 0.251, 15.315], [4.644, 3.441, 12.313], [7.588, 1.522, 19.316], [8.262, 2.787, 16.738], [2.022, 3.58, 11.852], [2.871, 9.286, 14.661], [10.421, 7.145, 17.808], [2.216, 8.013, 19.626], [2.743, 5.984, 15.255], [7.745, 2.761, 12.96], [8.021, 8.975, 19.213], [0.757, 5.511, 15.746], [9.493, 0.362, 16.909], [4.413, 0.289, 17.709], [2.541, 2.458, 15.821]]}, "run_times": ["melt and quench of 2 cells with the learned potential PET-MAD, 64 runs (170 atoms): 2,502 to 6,261 s each on 4 vCPUs (AMD EPYC, Intel Xeon).", "r²SCAN relaxation, 128 runs (170 atoms): 121 to 1,230 s each on 16 vCPUs (AMD EPYC, Intel Xeon).", "HSE06 single point, 4 runs (170 atoms): 420 to 879 s each on 16 vCPUs (AMD EPYC)."]}